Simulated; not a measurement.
{"formula": "Cu6NbVTe8", "space_group": "P-42m", "property": "point defect", "of": {"defect": "Gd on Cu's site", "site": ["Cu", "2g", 0, 0, 0.2506]}, "method": {"name": "r²SCAN+rVV10 supercell at one k-point, searched from several starting structures in PBEsol, corrected for its size, and set against HSE06's band edges, with the 4f electrons of Gd held in the core, as many as Gd³⁺ has, but put in the valence for a final correction to the energy", "program": "VASP 6.6.1, with our DFT code for the band edges and the permittivity, and pydefect 0.10.1 for the correction", "known_error": "This sort of defect wasn't checked systematically, but donors' levels deeper than 0.1 eV were 0.4 eV from measured ones on average, and anion vacancies' 0.6 eV; any level at which the 4f shell of Gd gains or loses an electron is missing, and so is any charge that needs one; formation energies were 0.5 eV off for Schottky and Frenkel pairs, nearly all in halides, and a like calculation of neutral oxygen vacancies was 0.8 eV off. The correction for Gd's 4f electrons hasn't been checked against measurement."}, "notes": ["Charges from +2 to 0 were calculated, in a supercell of 64 atoms whose images lie 11.8 Å apart. There, at one mean-value k-point, away from Γ, VASP relaxed 15 defect structures with PBEsol, and then, with r²SCAN+rVV10, the best at each charge that the defect held. A relaxation stops, often at its first step in the second functional, once it is predicted to gain under 4 meV more in the first or 8 meV in the second, and that gain is counted. One that runs out of steps may have up to 50 meV left. The size correction (after Kumagai and Oba) uses a static permittivity of 10.5 to 10.6 by axis. Of three sites it is on the one that is lowest at a charge of +2, by 0.02 and 0.26 eV in PBEsol. Its other charges were started only there, and on another site its levels may differ.", "The remaining notes are on the crystal's structure and ground state.", "r²SCAN+rVV10 puts Cu's and Ag's filled d levels too high, so such a compound's gap is typically 0.6 to 1.1 eV too narrow, and can close."], "caution": "Some of these results are doubtful; see the notes after them.", "values": {"host_band_gap_eV": 1.35, "stable_charges": [2, 1, 0], "further_charges_may_be_stable": true, "transition_levels": [{"charges": "+2/+1", "above_valence_band_eV": 0.11, "below_conduction_band_eV": 1.24}, {"charges": "+1/0", "above_valence_band_eV": null, "below_conduction_band_eV": null}], "formation_energy_with_fermi_level_at_valence_band_top_eV": {"+2": 1.76, "+1": 1.86, "0": null}, "formation_energy_with_fermi_level_in_mid_gap_eV": 2.54, "growth_for_these_energies": {"favours_the_defect": "most", "chemical_potentials_from_elements_at_0_K_eV": {"Gd": -3.69, "Cu": 0.0}, "in_equilibrium_with": ["elemental Cu", "solid Cu₃NbTe₄ from the Materials Project", "solid Gd₂Te₃ from the Materials Project", "solid VTe₂ (structure by analogy)"]}, "unpaired_electrons_outside_4f_shells": {"+2": 0, "+1": 1}}, "structure": {"cell": {"a": 5.877, "c": 11.739}, "sites": [["Cu", "2e", 0.5, 0, 0], ["Cu", "2f", 0.5, 0, 0.5], ["Cu", "2g", 0, 0, 0.2506], ["Nb", "1a", 0, 0, 0], ["V", "1c", 0, 0, 0.5], ["Te", "4n", 0.252, 0.252, 0.3745], ["Te", "4n", 0.2606, 0.2606, 0.8691]], "relaxed_in": "r²SCAN+rVV10", "starting_structure": "a guess, made by putting other elements into another crystal's structure, and relaxing or resizing it with learned potentials"}, "ground_state": {"method": "r²SCAN+rVV10", "program": "our DFT code", "energy_above_hull_meV_per_atom": 0, "magnetic_order": "none"}, "notes_on_the_results": {"notes": ["Aligned by the mean electrostatic potential, HSE06's valence-band top lies 0.33 eV below r²SCAN+rVV10's, and its conduction-band bottom 0.23 eV above r²SCAN+rVV10's, whose gap is 0.79 eV with the supercell's settings. These values leave out spin–orbit coupling, which narrows the ground state's gap by 0.08 eV. Unless it is said below, a deep level stays put while those edges move, so its depth changes by that edge's shift.", "The level (+1/0) isn't given: a further electron may well be held like the one before it, but this method can't show how deeply. It isn't known whether the defect can turn negative.", "At a charge of +2, it has 5 Te at 2.89 to 3.20 Å, 1 V at 3.08 Å and 2 Cu at 3.09 Å, where Cu had 4 Te at 2.55 to 2.58 Å, 1 V at 2.93 Å and 1 Nb at 2.94 Å (of which 1 Nb is now 4.05 Å away and 1 Te is now 3.91 Å away), and lies 1.9 Å off the site, and one Te atom has moved 0.9 Å away from the defect's site. At a charge of +1, with one unpaired electron and 69% of the atoms' spin on one V, it has 5 Te at 2.91 to 3.32 Å, 1 V at 3.02 Å and 2 Cu at 3.16 Å, where Cu had 4 Te at 2.55 to 2.58 Å, 1 V at 2.93 Å and 1 Nb at 2.94 Å (of which 1 Nb is now 3.93 Å away and 1 Te is now 3.69 Å away), and lies 1.7 Å off the site, and one Te atom has moved 0.9 Å away from the defect's site.", "At a charge of 0 it or the atoms near it can rearrange, but the best such structure that was found misses being stable by 0.22 eV where it comes nearest: it has 6 Te at 2.92 to 3.49 Å, 1 Nb at 3.03 Å and 2 Cu at 3.24 to 3.28 Å, where Cu had 4 Te at 2.55 to 2.58 Å, 1 V at 2.93 Å and 1 Nb at 2.94 Å (of which 1 V is now 3.82 Å away), and lies 1.6 Å off the site, and one Te atom has moved 0.9 Å away from the defect's site.", "The 4f electrons of Gd are held in the core, so any band edge, level or trapping that they would bring is left out. But the competing phases have those electrons in the valence. So VASP repeated the finished supercell that way at charges of +2 and +1, with the atoms held and seven more unpaired electrons, and likewise the ferromagnetic metal. That moved the formation energy by +0.16 eV at +2 and +0.13 eV at +1, which the energies and levels here include. The change at +1 is taken to hold at a charge of 0 too, where Gd's own state is much the same. Each charge's spin and structure were chosen with the 4f electrons still in the core. That near the valence-band top, and at so high a charge, (+2/+1) may not lie in the gap at all, given the error of the correction for the cell's size.", "These further numbers aren't settled. By r²SCAN+rVV10's own states, at +2, +1 and 0, (+1/0) lies 0.03 eV inside the conduction band.", "These numbers aren't settled, and are only for information. With the Fermi level at the valence-band top, the formation energy came out at 3.03 eV or less at a charge of 0. A bound isn't a run's energy, but that of the next charge with a weakly bound carrier added.", "The supercell's shape and volume were held, and the strain around this Gd reaches its images, so the formation energies may be too high or too low.", "The level (+2/+1) lies inside r²SCAN's own valence band, and would leave the gap if it moved with that edge to HSE06's. Only the nearest neighbours are listed, so longer bonds may be left out."]}, "run_times": {"this_property": ["Our DFT code, r²SCAN single point, 2 runs (16 atoms): 22 s (32 k-points) and 39 s (100 k-points) on 4 vCPUs (AMD EPYC).", "Our DFT code, r²SCAN single point with band energies (16 atoms, 64 k-points, bands at 59 k-points): 23 s on 16 vCPUs (AMD EPYC).", "Our DFT code, r²SCAN single point with band energies, 2 runs (16 atoms): 32 s (64 k-points, bands at 13 k-points) and 33 s (75 k-points, bands at 4 k-points) on 4 vCPUs (AMD EPYC).", "Our DFT code, HSE06 single point with band energies (16 atoms, 75 k-points, bands at 5 k-points): 3.9 min on 32 vCPUs (AMD EPYC).", "Our DFT code, r²SCAN DFPT Γ-point phonons, permittivity and Born charges with their ground state (16 atoms, 64 k-points, further k-points of its own for the field's response): 2.1 min on 16 vCPUs (AMD EPYC).", "pydefect, finite-size charge corrections, 12 runs: 2 to 5 s each on 4 vCPUs, summing to 29 s.", "Its runs, timed or not, include those on the perfect crystal, and any on an element, but not those behind its hull of competing phases."]}}